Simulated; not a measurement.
{"formula": "InAl2N3", "space_group": "Cmc2_1", "property": "band gap", "method": {"name": "HSE06, without phonons or spin–orbit coupling, but for the values that name the coupling", "program": "dft", "known_error": "In our tests on 150 semiconductors to which it gave 1 to 4 eV, HSE06 missed the measured gap by 0.3 eV on average, and was up to about 1 eV too narrow in ionic ones."}, "values": {"band_gap_eV": 3.51, "gap_type": "direct", "valence_top_at": "Γ", "conduction_bottom_at": "Γ", "least_direct_gap_eV": 3.51, "band_gap_with_spin_orbit_eV": 3.51}, "structure": {"cell": {"a": 9.76, "b": 5.612, "c": 5.199}, "sites": [["In", "4a", 0, 0.178, 0], ["Al", "8b", 0.1717, 0.3368, 0.4945], ["N", "4a", 0, 0.2014, 0.5799], ["N", "8b", 0.185, 0.3514, 0.13]], "relaxed_in": "r²SCAN", "starting_structure": "a calculated one from the Materials Project"}, "ground_state": {"method": "r²SCAN", "program": "dft", "energy_above_hull_meV_per_atom": 7, "band_gap_eV": 2.75, "magnetic_order": "none"}, "notes_on_the_results": {"notes": ["Spin–orbit coupling doesn't change the gap in r²SCAN on this structure, and so is taken not to change HSE06's."]}, "run_times": {"this_property": ["HSE06 single point with band energies (12 atoms, 64 k-points, bands at 1 k-point): 37 s on 16 vCPUs (AMD EPYC).", "r²SCAN+SOC single point with band energies (12 atoms, 72 k-points, with a search for the band edges): 1.9 min on 16 vCPUs (AMD EPYC).", "Together these used 40 vCPU-minutes.", "Of these, the runs added for a study of the band edges with spin–orbit coupling used 30 vCPU-minutes."]}}